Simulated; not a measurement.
{"formula": "In8As7P", "space_group": "F-43m", "property": "surface energy and band edges", "of": {"face": "(1 0 0)", "terminations": ["half a plane of In, with As3P at 1.50 Å beneath it as cut", "half a plane of In, with 4 As at 1.53 Å beneath it as cut"]}, "method": {"name": "r²SCAN+rVV10 on a slab, with HSE06 for the band edges that are marked so", "program": "dft", "known_error": "In our tests on ten faces, ionisation energies were on average 0.4 eV off in HSE06 and 0.8 in r²SCAN, and up to 1.1 and 1.7 too low (MgO), and seven faces' affinities 0.3 and 0.4 eV off on average, and up to 0.9 and 1.2; the surface energy is untested."}, "notes": ["The cut leaves half of one plane on each side, and a face that ends in a whole plane can have very different values.", "The cut breaks 9.5 In–As (2.62 to 2.64 Å) and 1.4 In–P (2.58 Å) bonds per nm², for the two new faces together.", "The slab's two sides differ, so its energy and stress are their means, and any pair of numbers is in the order of the terminations.", "The slab is bare and stoichiometric. A learned potential (PET-OMat) chose its cut and starting positions, from which r²SCAN+rVV10 relaxed it, with its middle held. A reconstruction may have been missed."], "caution": "Some of these results are doubtful; see the notes after them.", "values": {"mean_surface_energy_J_per_m2": 0.89, "ionisation_energy_eV": [4.79, 4.76], "electron_affinity_eV": [4.55, 4.53], "ionisation_energy_hse06_eV": [4.89, 4.87], "electron_affinity_hse06_eV": [4.36, 4.33], "mean_tensile_surface_stress_averaged_over_directions_N_per_m": 0.3, "outer_atoms_move_out_from_slab_middle_A": [{"In": -1.18}, {"In": -1.21}]}, "structure": {"cell": {"a": 12.114}, "sites": [["In", "16e", 0.1251, 0.1251, 0.1251], ["In", "16e", 0.6228, 0.6228, 0.6228], ["As", "4a", 0, 0, 0], ["As", "24g", 0.5004, 0.25, 0.25], ["P", "4b", 0.5, 0.5, 0.5]], "relaxed_in": "r²SCAN+rVV10", "starting_structure": "an ordered model of a disordered alloy, made by putting other elements into a structure from the Materials Project or the Crystallography Open Database and relaxing it with the learned potential PET-OMat", "slab": {"atoms": 48, "thickness_A": 18.2, "surface_cell": {"a": 8.57, "b": 8.57, "gamma": 90.0}}}, "ground_state": {"method": "r²SCAN+rVV10", "program": "dft", "energy_above_hull_meV_per_atom": 2, "magnetic_order": "none"}, "notes_on_the_results": {"notes": ["Relaxing moves In atoms by up to 1.3 Å, so the values are of a face that has rearranged, and may no longer end as it was cut.", "The remaining notes are on the crystal's structure and ground state.", "In r²SCAN+rVV10, a gap as narrow as this crystal's is often half the real one, or less."]}, "run_times": {"this_property": ["The learned potential PET-OMat, first guess at the structure, which DFT may not use (16 atoms): 8 s on 4 vCPUs (AMD EPYC).", "The learned potential PET-OMat, screening and relaxations of candidate slabs, 4 runs (at most 128 atoms): from 46 s (1 face) to 2.9 min (7 faces) on 16 vCPUs, summing to 6.2 min.", "r²SCAN+rVV10 single point, 19 runs: from 23 s (32 atoms, 16 k-points, cell with vacuum) to 5.3 min (80 atoms, 28 k-points, cell with vacuum) on 16 vCPUs (AMD EPYC), summing to 34 min.", "r²SCAN+rVV10 single point, 5 runs: from 38 s (32 atoms, 4 k-points, cell with vacuum) to 64 s (16 atoms, 80 k-points) on 4 vCPUs (AMD EPYC), summing to 4.1 min.", "r²SCAN+rVV10 relaxation in a fixed cell, 4 runs (cell with vacuum): from 33 s (32 atoms, 9 k-points, 4 steps) to 1.8 min (80 atoms, 6 k-points, 5 steps) on 16 vCPUs (AMD EPYC), summing to 4.1 min.", "r²SCAN+rVV10 single point with band energies, 2 runs (cell with vacuum): 1.8 min (48 atoms, 16 k-points, bands at 16 k-points) and 4.2 min (80 atoms, 12 k-points, bands at 14 k-points) on 16 vCPUs (AMD EPYC).", "r²SCAN+rVV10 single point with band energies (16 atoms, 4×4×4 k-mesh, bands at 1 k-point): 16 s on 4 vCPUs (AMD EPYC).", "HSE06 single point (16 atoms, 4×4×4 k-mesh): 41 s on 16 vCPUs (AMD EPYC).", "HSE06 single point with band energies (16 atoms, 4×4×4 k-mesh, bands at 2 k-points): 91 s on 16 vCPUs (AMD EPYC).", "HSE06 single point, 2 runs (4 k-points, cell with vacuum): 14 min (32 atoms) and 46 min (48 atoms) on 16 vCPUs (AMD EPYC).", "Together these used 30 vCPU-hours.", "These runs were for 6 cuts of its faces together."]}}